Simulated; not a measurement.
{"formula": "Li6NICl2", "space_group": "C2/m", "property": "effective masses", "method": {"name": "r²SCAN without spin–orbit coupling or phonons, as the bare bands' conductivity masses, averaged over each edge's carriers at 300 K", "program": "The DFT code and BoltzTraP2 26.3.1", "known_error": "In our tests against HSE06 with spin–orbit coupling, r²SCAN's mean masses were 8% off for the electrons of 12 semiconductors and 13% off for the holes of nine, which were mostly too light."}, "notes": ["A carrier's mass is the harmonic mean over directions.", "The distance to the next band is the least at one k-point, among the states within 0.1 eV of the edge.", "Spin–orbit coupling on its heavy atoms can change the masses markedly.", "Coordinates of k are in the reciprocal axes of the conventional cell.", "The remaining notes are on the crystal's structure and ground state.", "The gap in r²SCAN is typically 20 to 30% too narrow, by our tests."], "values": {"electron_mass_mₑ": 0.44, "electron_masses_by_direction_mₑ": {"at 6° from c": 0.41, "at 6° from the normal to the bc plane": 0.44, "along b": 0.5}, "electron_density_of_states_mass_mₑ": 0.53, "effective_density_of_conduction_states_at_300_K_per_cm3": 9.6e+18, "conduction_bottom_at": "Γ", "distance_to_the_next_conduction_band_eV": 0.1, "hole_mass_mₑ": 3.0, "hole_masses_by_direction_mₑ": {"along a": 1.3, "along b": 5.3, "normal to the ab plane": 41}, "hole_density_of_states_mass_mₑ": 8.0, "effective_density_of_valence_states_at_300_K_per_cm3": 5.6e+20, "valence_top_at": "zone-boundary point k = (1, 0, −0.5)", "distance_to_the_next_valence_band_eV": 0.0}, "structure": {"cell": {"a": 8.35, "b": 8.249, "c": 6.616, "beta": 125.64}, "sites": [["Li", "4i", 0.0996, 0, 0.8013], ["Li", "8j", 0.1744, 0.1686, 0.2178], ["N", "2a", 0, 0, 0], ["I", "2b", 0, 0.5, 0], ["Cl", "4h", 0, 0.222, 0.5]], "relaxed_in": "r²SCAN", "starting_structure": "a calculated one, made by putting other elements into a structure from the Materials Project or the Crystallography Open Database and relaxing it with the learned potential PET-OMat"}, "ground_state": {"method": "r²SCAN", "program": "dft", "energy_above_hull_meV_per_atom": 25, "magnetic_order": "none"}, "run_times": {"this_property": ["r²SCAN single point with band energies (10 atoms, 60 k-points, bands at 88 k-points): 14 s on 4 vCPUs (Intel Xeon).", "r²SCAN single point with band energies, 4 runs (10 atoms, 60 k-points): from 6 s (bands at 320 k-points) to 10 s (bands at 289 k-points) on 16 vCPUs (Intel Xeon), summing to 32 s.", "BoltzTraP2, band interpolation and Boltzmann transport (10 atoms, 5 bands, 593 irreducible k-points): 6 s on 4 vCPUs (Intel Xeon).", "Together these used 9.9 vCPU-minutes."]}}